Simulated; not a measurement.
{"formula": "KVO2(SO4)", "space_group": "P2_12_12_1", "property": "large polarons", "method": {"name": "r²SCAN, by Fröhlich's model and Feynman's solution of it, from the band masses, the Born charges and the vibrations at Γ", "program": "dft", "known_error": "In our tests on six simple semiconductors and halides, the electrons' coupling lay within 20% of the value that follows from measurements in five (listed by Devreese, arXiv:cond-mat/0004497) and was half of it in CuCl (whose measured phonon we took from memory), and holes, edges of d or f bands and compounds of Pb, Bi or Po weren't tested."}, "notes": ["Masses are in electron masses, at the polar phonons' energy from each band edge, and α is the Fröhlich coupling. The model leaves out short-range forces, which can trap a carrier whatever its α.", "Here k is in the reciprocal vectors of the cell that is given.", "The remaining notes are on the crystal's structure and ground state.", "In our tests on thirteen oxides of pentavalent V, the gap in r²SCAN was from 13% narrower than the measured one to 30% wider, and more often wider."], "structure": {"cell": {"a": 5.437, "b": 8.322, "c": 11.09}, "sites": [["K", "4a", 0.0286, 0.1911, 0.1388], ["V", "4a", 0.034, 0.6545, 0.9382], ["S", "4a", 0.0343, 0.0509, 0.7892], ["O", "4a", 0.0103, 0.9897, 0.4935], ["O", "4a", 0.0124, 0.1484, 0.8964], ["O", "4a", 0.1138, 0.8869, 0.8105], ["O", "4a", 0.1639, 0.2895, 0.49], ["O", "4a", 0.2, 0.5576, 0.7852], ["O", "4a", 0.2111, 0.1268, 0.6984]], "relaxed_in": "r²SCAN", "starting_structure": "a calculated one from the Materials Project"}, "values": {"electron_frohlich_coupling": null, "electron_polaron_binding_meV": null, "electron_polaron_mass_m_e": null, "hole_frohlich_coupling": null, "hole_polaron_binding_meV": null, "hole_polaron_mass_m_e": null, "mean_longitudinal_polar_phonon_meV": 54}, "ground_state": {"method": "r²SCAN", "program": "dft", "energy_above_hull_meV_per_atom": 0, "magnetic_order": "none"}, "notes_on_the_results": {"notes": ["ε∞ is 3.16 and ε₀ is 9.90, and 1/ε∞ − 1/ε₀, as a mean over directions, is 0.213. The longitudinal polar modes that screen most lie between 16 and 145 meV. One mean stands for them only roughly.", "Electrons, at the zone-boundary point k = (0, 0.5, 0.5): the conductivity mass is 1.5, and α uses ⟨√m⟩² = 5.5, over 2 bands. Summed over the polar modes, α is 9.07, and with a mean phonon of 49 meV the length √(ħ/2mω) is 3.7 Å. The polaron is bound by 573 meV, and its mass is 990. With the band's anisotropy, the coupling is taken to add to the polaron's mass as α = 14.43 would in a round band. The bands' mixing, which is left out, would make the polaron heavier. By direction and band, the masses run from about 0.60 to 210 or more, so one mass stands for them only roughly. The polaron's binding and mass are unsure, since so strongly coupled a carrier may well trap itself and hop, which a large polaron's model doesn't describe. None of these numbers for the electrons counts as a value, since in some directions their band turns back short of the energy at which its mass is fitted, which can make the conductivity mass several times too light.", "Holes, at the zone-boundary point k = (0.5, 0.5, 0): their bands are flat in some direction, so they have no mass, and the model doesn't apply."]}, "run_times": {"this_property": ["r²SCAN DFPT Γ-point phonons, permittivity and Born charges with their ground state (36 atoms, 36 k-points, further k-points of its own for the field's response): 10 min on 16 vCPUs (Intel Xeon).", "r²SCAN single point with band energies, 2 runs (36 atoms, 24 k-points, bands at 56 k-points): 56 to 62 s each on 16 vCPUs (Intel Xeon).", "r²SCAN single point with band energies, 2 runs (36 atoms, 24 k-points, bands at 4 k-points): 48 to 50 s each on 4 vCPUs (Intel Xeon).", "Together these used 3.3 vCPU-hours."]}}